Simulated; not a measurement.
{"formula": "SrCaBi3", "space_group": "Pnna", "property": "Bader charges", "method": {"name": "r²SCAN+rVV10, with Bader's analysis of the density", "program": "our DFT code", "known_error": "In our tests on over 100 crystals, our DFT code's and VASP's mean charges of an element differed by 0.01 e in the median, and by about 0.3 e at most, in perchlorates, where our DFT code's match a calculation with all the electrons."}, "notes": ["Sites are numbered by element in the order of the structure's list, and are given only where an element's atoms differ by 0.05 e or more.", "A Bader charge is not an oxidation state: in a salt it's usually smaller, and in an alloy it also counts how the atoms share the space.", "Our own script averages the atoms' charges, and gives any maximum of the density on a bond between two like atoms of a non-metal or metalloid to those atoms.", "Electrons between the atoms, as in an electride, count as an atom's unless the density has a maximum there.", "The values leave out spin–orbit coupling."], "structure": {"cell": {"a": 15.088, "b": 6.753, "c": 6.519}, "sites": [["Sr", "4c", 0.25, 0, 0.0572], ["Ca", "4d", 0.5009, 0.25, 0.25], ["Bi", "4d", 0.0618, 0.25, 0.25], ["Bi", "8e", 0.149, 0.5624, 0.9238]], "relaxed_in": "r²SCAN+rVV10", "starting_structure": "a calculated one from the Alexandria database"}, "values": {"mean_charges_e": {"Sr": 1.37, "Ca": 1.39, "Bi": -0.92}, "charges_of_unlike_sites_e": {"Bi1": -1.07, "Bi2": -0.85}, "mean_basin_volumes_Å3": {"Sr": 21.5, "Ca": 15.8, "Bi": 42.9}}, "ground_state": {"method": "r²SCAN+rVV10", "program": "our DFT code", "energy_above_hull_meV_per_atom": 2, "magnetic_order": "none"}, "run_times": {"this_property": ["Our DFT code, r²SCAN+rVV10 single point with Bader charges (20 atoms, 144 k-points): 61 s on 16 vCPUs (Intel Xeon)."]}}